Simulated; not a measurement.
{"formula": "HoAsO4", "space_group": "I4_1/amd", "property": "point defect", "of": {"defect": "Ni on Ho's site"}, "method": {"name": "r²SCAN supercell at one k-point, searched from several starting structures in PBEsol, corrected for its size, and set against HSE06's band edges", "program": "VASP 6.6.1, with our DFT code for the band edges and the permittivity, and pydefect 0.10.1 for the correction", "known_error": "Twenty-nine levels of Ti to Cu, nearly all in tetrahedral semiconductors, were 0.2 eV from measured ones on average, but both in gaps of over 3.5 eV were 0.8 too high; formation energies were 0.5 eV off for Schottky and Frenkel pairs, nearly all in halides, and a like calculation of neutral oxygen vacancies was 0.8 eV off."}, "notes": ["Charges from +3 to −3 were calculated, in a supercell of 72 atoms whose images lie 9.9 Å apart. There, at one mean-value k-point, away from Γ, VASP relaxed 37 defect structures with PBEsol, and then, with r²SCAN, the best at each charge that the defect held. A relaxation stops, often at its first step in the second functional, once it is predicted to gain under 4 meV more in the first or 8 meV in the second, and that gain is counted. One that runs out of steps may have up to 50 meV left. The size correction (after Kumagai and Oba) uses a static permittivity of 8.8 to 10.1 by axis.", "Only the nearest neighbours are listed, so longer bonds may be left out.", "The remaining notes are on the crystal's structure and ground state.", "Ho is calculated as trivalent, with its 4f electrons held in the core, so their moment and levels are left out. Its PAW file is pslibrary's, regenerated with an added f projector that was set by agreement with VASP.", "The gap in r²SCAN is usually too narrow, but the 4f levels that are left out, above all Pr's and Tb's, can really lie inside a wide gap, and make the real one narrower still."], "caution": "Some of these results are doubtful; see the notes after them.", "structure": {"origin_choice": 2, "cell": {"a": 7.027, "c": 6.264}, "sites": [["Ho", "4a", 0, 0.75, 0.125], ["As", "4b", 0, 0.25, 0.375], ["O", "16h", 0, 0.068, 0.1995]], "relaxed_in": "r²SCAN", "starting_structure": "a calculated one from the Materials Project"}, "values": {"stable_charges": null, "transition_levels": null, "formation_energy_with_fermi_level_at_valence_band_top_eV": null, "formation_energy_with_fermi_level_in_mid_gap_eV": null}, "ground_state": {"method": "r²SCAN", "program": "our DFT code", "energy_above_hull_meV_per_atom": 0, "magnetic_order_without_4f_moments": "none"}, "notes_on_the_results": {"notes": ["The band edges are HSE06's, by our DFT code, 6.1 eV apart. Aligned by the mean electrostatic potential, HSE06's valence-band top lies 0.82 eV below r²SCAN's, and its conduction-band bottom 0.44 eV above r²SCAN's, whose gap is 4.81 eV with the supercell's settings. The 4f electrons of Ho are held in the core, so any band edge, level or trapping that they would bring is left out. Unless it is said below, a deep level stays put while those edges move, so its depth changes by that edge's shift.", "The defect's levels aren't settled, since at a charge of −3 a run didn't finish or didn't settle.", "The study goes on without counting those runs of the defect, so none of the numbers below is settled. As the Fermi level rises through the gap, the defect's charge goes from +3 to +2, then 0, then −1, then −2. (+3/+2) lies 0.56 eV above the valence-band top and 5.51 eV below the conduction-band bottom. (+2/0) lies 0.99 eV above the valence-band top and 5.08 eV below the conduction-band bottom. It takes more than one electron at once (negative U), and there the charge +1 lies 0.48 eV higher. (0/−1) lies 1.40 eV above the valence-band top and 4.67 eV below the conduction-band bottom. (−1/−2) lies 5.88 eV above the valence-band top and 0.20 eV below the conduction-band bottom.", "At a charge of −1, with two unpaired electrons and 88% of the atoms' spin on one Ni, it has 6 O at 2.06 to 2.43 Å, where Ho had 8 O at 2.28 to 2.40 Å (of which 2 O are now 2.92 Å away), and lies 0.4 Å off the site. At a charge of −2, with one unpaired electron and 81% of the atoms' spin on one Ni, it has 6 O at 2.07 to 2.50 Å, where Ho had 8 O at 2.28 to 2.40 Å (of which 2 O are now 2.81 to 2.87 Å away), and lies 0.4 Å off the site. At a charge of 0, with three unpaired electrons and 66% of the atoms' spin on one Ni, it has 5 O at 1.98 to 2.09 Å, where Ho had 8 O at 2.28 to 2.40 Å (of which 3 O are now 2.59 to 2.95 Å away), and lies 0.5 Å off the site. At a charge of +2, with three unpaired electrons and 65% of the atoms' spin on one Ni, it has 5 O at 1.86 to 2.08 Å, where Ho had 8 O at 2.28 to 2.40 Å (of which 3 O are now 2.77 to 2.79 Å away), and lies 0.6 Å off the site, and one O atom has moved 1.5 Å towards the defect's site, and two O have formed a bond of 1.41 Å. At a charge of +3, with four unpaired electrons and 52% of the atoms' spin on one Ni, it has 6 O at 1.86 to 2.50 Å, where Ho had 8 O at 2.28 to 2.40 Å (of which 2 O are now 2.87 Å away), and lies 0.7 Å off the site, and one O atom has moved 1.6 Å towards the defect's site, and two O have formed a bond of 1.40 Å.", "Formation energy, not settled: 1.45 eV with the Fermi level in mid-gap (0.54 eV at the valence-band top and −1.78 eV at the conduction-band bottom), under the conditions of growth that favour the defect most, with chemical potentials, counted from the elements at 0 K, of −1.57 eV for Ni and −9.71 eV for Ho, in equilibrium with O₂ gas at 1000 K and 1 bar, solid NiAs₂O₆ from the Materials Project and solid Ni₃(AsO₄)₂ from the Materials Project. Where the energy is below zero, the defect would form until it had moved the Fermi level.", "At a charge of 0 the defect can capture an electron from the conduction-band bottom, which frees 4.67 eV. Its luminescence isn't settled, since its levels aren't, so these numbers are only for information. The atoms then move, by 1.9 amu^½ Å in mass-weighted distance, and give 0.67 eV to phonons, so the emission peaks at 4.01 eV. Of that relaxation, 0.37 eV is the correction for the cell's size, mostly for the ions' polarisation beyond it. The motion and its forces are only those within the cell. By the forces that set off that motion, the phonons' mean energy is 75 meV, and so the Huang–Rhys factor is 8.9. That makes the band 0.53 eV wide at half its height in the cold, and 0.56 eV at 300 K. The two states' parabolas cross 6.0 eV up, which is the classical barrier to capture without light. Any error in HSE06's gap passes into these energies.", "At a charge of −3 at least one starting structure didn't settle, or rearranged the whole cell, and is left out. Where Ni has a partly filled d or f shell, its levels are less sure, since r²SCAN misplaces such a shell. The spin isn't settled, since with one unpaired electron the charge of 0 lies only about 0.10 eV higher than with three. That near the conduction-band bottom, and at so high a charge, (−1/−2) may not lie in the gap at all, given the error of the correction for the cell's size.", "The remaining notes are on the crystal's structure and ground state.", "Only estimates put some other structures of this formula higher, so one may still be lower. They rest partly on a stored DFT result in our DFT code's r²SCAN+rVV10, shifted by a fit to the scale of our DFT code's r²SCAN, and partly on a structure that a learned potential relaxed, and DFT didn't."]}, "run_times": {"this_property": ["Our DFT code, r²SCAN single point (12 atoms, 4×4×4 k-mesh): 6 s on 4 vCPUs (AMD EPYC).", "Our DFT code, HSE06 single point with band energies (12 atoms, 32 k-points, bands at 2 k-points): 26 s on 16 vCPUs (AMD EPYC).", "Our DFT code, r²SCAN single point with band energies (12 atoms, 5×5×5 k-mesh, bands at 4 k-points): 6 s on 4 vCPUs (AMD EPYC).", "Our DFT code, r²SCAN DFPT Γ-point phonons, permittivity and Born charges with their ground state (12 atoms, 4×4×4 k-mesh, 4×4×4 k-mesh for the field's response in a reduced basis, 8×8×8 k-mesh for the sum of the electric susceptibility): 3.0 min on 16 vCPUs (AMD EPYC).", "pydefect, finite-size charge corrections, 42 runs: 2 to 3 s each on 4 vCPUs (AMD EPYC), summing to 97 s.", "Its runs, timed or not, include those on the perfect crystal, and any on an element, but not those behind its hull of competing phases."]}}